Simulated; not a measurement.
{"formula": "YScO3", "space_group": "R-3", "property": "spin–orbit splittings at the band edges", "method": {"name": "r²SCAN with spin–orbit coupling", "program": "dft", "known_error": "In our tests on 11 semiconductors with no atom heavier than tellurium, r²SCAN's split-off energies were typically 5% under the measured ones (in Carrier and Wei, arXiv:cond-mat/0403409), while its gaps are usually too narrow, and its spin splittings have had only one test against measurement (Sakano et al., arXiv:1205.3005)."}, "notes": ["The bands, and so the gap, were made self-consistent with spin–orbit coupling, with no atom moved.", "The crystal has an inversion, which with time reversal keeps every level twofold, so no band's spins are split.", "Coordinates of k are in the reciprocal axes of the conventional cell.", "The remaining notes are on the crystal's structure and ground state.", "The gap in r²SCAN is typically 20 to 30% too narrow, by our tests."], "caution": "The crystal's structure or ground state is in some doubt; see the notes after the results.", "values": {"r²SCAN_gap_without_the_coupling_eV": 5.01, "r²SCAN_gap_with_the_coupling_eV": 5.0, "valence_top_at": "near k = (0.04, 0.37, 0.29)", "conduction_bottom_at": "near k = (0.38, 0.23, 0.52)", "valence_spin_splitting_meV": 0, "valence_spin_splitting_coefficient_α_eV_Å": 0, "conduction_spin_splitting_meV": 0, "conduction_spin_splitting_coefficient_α_eV_Å": 0}, "measured": ["Measured on YScO3 (amorphous): band gap 6.0 eV (film).", "Measured on YScO3 (phase not stated): band gap 5.8 eV (film, co-sputtered on Ge)."], "structure": {"cell": {"a": 5.542, "c": 14.709}, "sites": [["Y", "6c", 0, 0, 0.1376], ["Sc", "6c", 0, 0, 0.3521], ["O", "18f", 0.0211, 0.3056, 0.253]], "relaxed_in": "r²SCAN", "starting_structure": "a calculated one from the Open Quantum Materials Database"}, "ground_state": {"method": "r²SCAN", "program": "dft", "energy_above_hull_meV_per_atom": 61, "magnetic_order": "none"}, "notes_on_the_results": {"notes": ["Without the coupling, neither edge is a threefold level that lies clear of the other bands, so no split-off energy is given.", "The remaining notes are on the crystal's structure and ground state.", "Another structure of this formula, one from the Materials Project in space group Pnma, lies 46 meV per atom below the crystal."]}, "run_times": {"this_property": ["r²SCAN+SOC single point with band energies (10 atoms, 4×4×4 k-mesh, with a search for the band edges over many further k-points): 8 s on 16 vCPUs (AMD EPYC)."]}}